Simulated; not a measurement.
{"formula": "CaOsF6", "space_group": "R-3", "property": "magnetic ground state among collinear orders", "method": {"name": "r²SCAN", "program": "dft", "known_error": "On insulators without a U in our tests, it told rightly whether a magnet has a net moment or is an antiferromagnet in 124 of 135, missed measured ordered moments by 0.4 μB on average, and gave an order to 9 of 22 that really have none. Its competing phases and elements may have used any of our builds. Put on one zero, their energies agreed within 0.13 meV per atom in nine of ten, but about one magnetic run in fifty ended in another state."}, "notes": ["The moments are spins alone, and a site's is that within a sphere whose radius is about 0.4 of its atom's shortest bond. That holds only a third to three quarters of a 4d or 5d ion's spin.", "The values with spin–orbit coupling rest on a further run, with no atom moved and the spins started along c. All the others leave it out.", "The magnetic orders were compared without spin–orbit coupling, which is strong on Os, and can change which is lowest."], "caution": "Some of these results are doubtful; see the notes after them.", "structure": {"cell": {"a": 5.311, "c": 15.004}, "sites": [["Ca", "3a", 0, 0, 0], ["Os", "3b", 0, 0, 0.5], ["F", "18f", 0.0305, 0.3817, 0.2441]], "relaxed_in": "r²SCAN", "starting_structure": "a calculated one, made by putting other elements into a structure from the Materials Project or the Crystallography Open Database and relaxing it with the learned potential PET-OMat"}, "values": {"magnetic_order": "antiferromagnetic", "kind_of_order_is_decided_in_this_method": false, "net_moment_μB_per_formula_unit": 0.0, "site_moments_μB": {"Os": [1.03, -1.03], "F": [0.06, -0.06]}, "with_spin_orbit": {"sizes_of_spin_moments_μB": {"Os": 0.96}}, "without_it_on_the_same_k_points": {"sizes_of_spin_moments_μB": {"Os": 1.03}}, "list_of_orders_from_another_structure_or_filling": [{"order": "the ground state's order (spins opposed in 2/3 of the Os–Os pairs at 5.35 Å and 1/3 at 5.84 Å)", "energy_meV_per_magnetic_atom": -157}, {"order": "spins opposed in 2/3 of the Os–Os pairs at 5.35 Å and 2/3 at 5.84 Å", "energy_meV_per_magnetic_atom": -157}, {"order": "spins opposed in 2/3 of the Os–Os pairs at 5.35 Å and half at 5.84 Å", "energy_meV_per_magnetic_atom": -157}, {"order": "parallel spins", "energy_meV_per_magnetic_atom": 0}]}, "ground_state": {"method": "r²SCAN", "program": "dft", "energy_above_hull_meV_per_atom": 0}, "notes_on_the_results": {"notes": ["By their coarse meshes of k-points, the list's energies can be several meV off.", "The magnetic order is undecided, since the lowest states are too close to rank with confidence. One of them has a net moment of 2.0 μB per formula unit, and the values are for another. Spins are opposed in 2/3 of the Os–Os pairs at 5.31 Å and in 1/3 at 5.87 Å. The spins form alternating (101) layers, 4.4 Å apart.", "This is the lowest state found from 12 collinear starts. The list's distances and energies, per Os, are from rougher runs with fewer k-points, on the structure to which parallel spins first relaxed. With the two compared states relaxed and with the full k-points, this state lies 0.3 meV per Os below parallel spins. The list leaves out further states, from +9.2 up. In the list, the state at 0 is a metal.", "The starting structure's symmetry leaves electrons in a partly filled degenerate level, which this order's lower symmetry splits. Parallel spins weren't found with the same distortion, so the small difference between the two may hold more than a coupling of the spins.", "In its magnetic order, a distortion strains the crystal by up to 1.8% and shifts atoms by up to 0.04 Å, which is averaged out in the structure that is given. Before that averaging, Os has 6 F (2 at 1.93, 2 at 1.94 and 2 at 1.97 Å).", "The list is from before parallel spins gained 177 meV per Os, so its differences hold much of that gain, and aren't couplings of the spins.", "Without a U, the gap in r²SCAN of a compound with moments on an open d shell can be several times too narrow.", "By the formula's charges, its Os has four 5d electrons, and in an octahedron spin–orbit coupling usually leaves such an ion with no moment (J = 0). So the real crystal may well have no moments on Os, and no order of them. In our tests K₂OsBr₆ and Ba₂YIrO₆ kept their moments even with the coupling, though both are really non-magnetic (Warzanowski et al., doi:10.1103/PhysRevB.108.125120, 2023; and Hammerath et al., arXiv:1707.06027, 2017)."]}}